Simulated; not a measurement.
{"formula": "RbSb2Br7", "space_group": "P-1", "property": "Mössbauer parameters", "of": {"nucleus": "121Sb"}, "method": {"name": "r²SCAN+rVV10", "program": "dft", "known_error": "In our tests its isomer shifts missed 16 measured ones by 0.5 mm/s on average, and its quadrupole couplings missed 83 measured ones of various elements, three of them Sb's, by 10% in the median."}, "notes": ["The parameters are for atoms at rest. Velocities are for the γ ray of 37.13 keV. The coupling is eQVzz, for the ground level's tabulated quadrupole moment Q of −543 mb (Stone, IAEA, INDC(NDS)-0833, 2021). A site's number counts its element's sites in the structure's order.", "The isomer shift is against InSb, from the density at the nucleus by a straight line that is fitted to the measured shifts of 16 sites. In our tests that line put InSb itself at +0.47 mm/s, and not at zero. How well it ranks similar crystals hasn't been tested.", "Spin–orbit coupling is left out, which can move the gradients at and beside Sb. In our tests it moved some heavy elements' by next to nothing, and Bi's in Bi₂Se₃ by over half.", "The remaining notes are on the crystal's structure and ground state.", "The gap of a halide in r²SCAN+rVV10 is typically 25 to 35% too narrow, by our tests.", "With spin–orbit coupling a gap in r²SCAN+rVV10 is usually too narrow, so it needn't be nearer the real one than the gap without."], "values": {"sites": {"Sb1": {"isomer_shift_mm_per_s": -7.52, "quadrupole_coupling_mm_per_s": 6.77, "Vzz_1e21_V_per_m2": -15.4, "asymmetry": 0.21, "Vzz_axis": "at 39° to its shortest bond (to Br)"}, "Sb2": {"isomer_shift_mm_per_s": -8.1, "quadrupole_coupling_mm_per_s": 6.21, "Vzz_1e21_V_per_m2": -14.2, "asymmetry": 0.15, "Vzz_axis": "at 15° to its shortest bond (to Br)"}}, "mean_isomer_shift_mm_per_s": -7.81}, "structure": {"cell": {"a": 7.464, "b": 9.384, "c": 10.273, "alpha": 78.05, "beta": 85.48, "gamma": 76.94}, "sites": [["Rb", "2i", 0.1025, 0.153, 0.1916], ["Sb", "2i", 0.1868, 0.2894, 0.5708], ["Sb", "2i", 0.3666, 0.6533, 0.1171], ["Br", "2i", 0.0072, 0.7983, 0.1458], ["Br", "2i", 0.1244, 0.645, 0.5567], ["Br", "2i", 0.2302, 0.0139, 0.5592], ["Br", "2i", 0.2518, 0.4849, 0.9378], ["Br", "2i", 0.3778, 0.342, 0.349], ["Br", "2i", 0.3942, 0.8601, 0.9173], ["Br", "2i", 0.4506, 0.8167, 0.2835]], "relaxed_in": "r²SCAN+rVV10", "starting_structure": "a guess, made by putting other elements into another crystal's structure, and relaxing or resizing it with learned potentials"}, "ground_state": {"method": "r²SCAN+rVV10", "program": "dft", "energy_above_hull_meV_per_atom": 0, "magnetic_order": "none"}, "notes_on_the_results": {"notes": ["By Löwdin's projections, Sb1's valence shell holds 1.91 s and 2.20 p electrons, of which the p orbital along the axis of Vzz holds 0.81 electrons, and the two across it 0.69 each on average; Sb2's valence shell holds 1.93 s and 2.18 p electrons, of which the p orbital along the axis of Vzz holds 0.77 electrons, and the two across it 0.70 each on average. These counts move charge from anions to cations, so they compare only between sites with like neighbours, and to about 0.03 electron. In our tests an imbalance of under 0.2 electron followed the gradient poorly. In a few test crystals an s electron was worth about −19 mm/s of shift, and a p electron +1."]}, "run_times": {"this_property": ["r²SCAN+rVV10 single point with electric field gradients (20 atoms, 60 k-points): 12 s on 16 vCPUs (AMD EPYC).", "r²SCAN+rVV10 single point (20 atoms, 60 k-points): 39 s on 16 vCPUs (Intel Xeon).", "Together these used 14 vCPU-minutes."]}}